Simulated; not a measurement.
{"formula": "CaSiO3", "space_group": "P-1", "property": "point defect", "of": {"defect": "interstitial O"}, "method": {"name": "DD-RSH-CAM supercell at one k-point, with the atoms relaxed from where r²SCAN left them after a search in PBEsol, and corrected for its size, with r²SCAN's changes of energy in a larger supercell of 180 atoms", "program": "VASP 6.6.1, with our DFT code for the band gap and the permittivities, and pydefect 0.10.1 for the correction", "known_error": "This sort of defect wasn't checked systematically, but donors' levels deeper than 0.1 eV were 0.4 eV from measured ones on average, and anion vacancies' 0.2 eV; those tests had no larger supercell and no relaxation in the hybrid."}, "notes": ["Charges from +2 to −2 were calculated, in a supercell of 90 atoms whose images lie 10.5 Å apart. There, at one mean-value k-point, away from Γ, VASP relaxed 104 defect structures with PBEsol, and then, with r²SCAN, the best at each charge that the defect held. A relaxation stops, often at its first step in the second functional, once it is predicted to gain under 4 meV more in the first or 8 meV in the second, and that gain is counted. One that runs out of steps may have up to 50 meV left. The size correction (after Kumagai and Oba) uses a static permittivity of 7.9 to 9.8 by axis.", "Each charge's spin was chosen in PBEsol, at a k-point that splits degenerate levels, so a higher one may be the true one. Only its likeliest places were calculated, so a lower one may have been missed. Only the nearest neighbours are listed, so longer bonds may be left out.", "The remaining notes are on the crystal's structure and ground state.", "A real form can lie above another if it is made at high pressure or temperature. DFT can also misrank two forms, as r²SCAN puts rutile above anatase, and hcp Co above bcc.", "The gap in r²SCAN is typically 20 to 30% too narrow, by our tests."], "caution": "Some of these results are doubtful; see the notes after them.", "values": {"host_band_gap_eV": 8.87, "stable_charges": [2, 1, 0, -1, -2], "transition_levels": [{"charges": "+2/+1", "above_valence_band_eV": 1.9, "below_conduction_band_eV": 6.97}, {"charges": "+1/0", "above_valence_band_eV": 2.72, "below_conduction_band_eV": 6.15}, {"charges": "0/-1", "above_valence_band_eV": 4.54, "below_conduction_band_eV": 4.33}, {"charges": "-1/-2", "above_valence_band_eV": 4.99, "below_conduction_band_eV": 3.88}], "capture_of_a_carrier": {"charge_before": -1, "captures": "hole", "zero_phonon_line_eV": 4.54, "relaxation_energy_eV": 4.56, "mean_phonon_energy_meV": null, "huang_rhys_factor": null, "classical_barrier_to_nonradiative_capture_eV": null, "emission_peak_if_radiative_eV": null, "emission_width_at_300_K_eV": null}}, "structure": {"cell": {"a": 6.654, "b": 6.696, "c": 9.274, "alpha": 69.76, "beta": 83.46, "gamma": 75.98}, "sites": [["Ca", "2i", 0.074, 0.4217, 0.3353], ["Ca", "2i", 0.2378, 0.2553, 0.0006], ["Ca", "2i", 0.4098, 0.768, 0.3525], ["Si", "2i", 0.0432, 0.0218, 0.6986], ["Si", "2i", 0.2704, 0.7737, 0.9844], ["Si", "2i", 0.3929, 0.6609, 0.7063], ["O", "2i", 0.0428, 0.7306, 0.4037], ["O", "2i", 0.1282, 0.6002, 0.0602], ["O", "2i", 0.1367, 0.0044, 0.8627], ["O", "2i", 0.1394, 0.1107, 0.2641], ["O", "2i", 0.2454, 0.9011, 0.6133], ["O", "2i", 0.2677, 0.471, 0.7432], ["O", "2i", 0.3858, 0.8434, 0.0947], ["O", "2i", 0.4124, 0.3836, 0.4058], ["O", "2i", 0.4537, 0.6899, 0.8648]], "relaxed_in": "r²SCAN", "starting_structure": "a measured one from the Crystallography Open Database"}, "ground_state": {"method": "r²SCAN", "program": "our DFT code", "energy_above_hull_meV_per_atom": 14, "magnetic_order": "none"}, "notes_on_the_results": {"notes": ["VASP then relaxed the perfect cell and five of the defect's structures in DD-RSH-CAM, on the same lattice. The perfect cell's atoms moved by up to 0.07 Å, which gained 0.61 eV, and the defect's structures were given the same moves beforehand. The valence-band top is the perfect cell's highest level, moved by r²SCAN's step from its k-point to the true top. The gap of 8.87 eV is DD-RSH-CAM's by our DFT code on r²SCAN's structure, plus the 0.01 eV by which relaxing widened it at the cell's k-point. DD-RSH-CAM's share of exact exchange falls from 100% at short range to 36% at long range, which is the inverse of the crystal's electronic permittivity, and is half way between at 0.3 Å.", "With r²SCAN, VASP also relaxed the states that are stable or nearly so in a larger supercell, of 180 atoms whose images lie 13.3 Å apart, and corrected them likewise. That changed their energies by −0.06 eV at +2, −0.05 eV at +1, −0.01 eV at 0, −0.04 eV at −1 and −0.11 eV at −2. DD-RSH-CAM wasn't run in that cell, and its energies at those charges are given the same changes.", "As the Fermi level rises through the gap, the defect's charge goes from +2 to +1, then 0, then −1, then −2. (+2/+1) lies 1.90 eV above the valence-band top and 6.97 eV below the conduction-band bottom. (+1/0) lies 2.72 eV above the valence-band top and 6.15 eV below the conduction-band bottom. (0/−1) lies 4.54 eV above the valence-band top and 4.33 eV below the conduction-band bottom. (−1/−2) lies 4.99 eV above the valence-band top and 3.88 eV below the conduction-band bottom.", "Counting from the valence-band top, the study from r²SCAN's energies, in HSE06's gap of 6.6 eV, has (+2/+1) at 0.23 eV; (+1/0) at 1.10 eV; (0/−1) at 2.98 eV; (−1/−2) at 3.08 eV. That puts (+2/+1) 6.37 eV, (+1/0) 5.50 eV, (0/−1) 3.61 eV and (−1/−2) 3.51 eV below HSE06's conduction-band bottom.", "At a charge of −2, it has 1 Si at 1.68 Å and 2 Ca at 2.21 to 2.47 Å, and one O atom has moved 0.8 Å away from it. At a charge of −1, with one unpaired electron and 87% of the atoms' spin on one O, it has 1 Si at 1.82 Å and 1 Ca at 2.31 Å. At a charge of 0, it has 1 O at 1.44 Å. At a charge of +1, with one unpaired electron and 72% of the atoms' spin on one O, it has 1 O at 1.30 Å. At a charge of +2, it has 2 O at 1.40 Å, and one Ca atom has moved 1.4 Å away from it.", "The defect's own relaxation in DD-RSH-CAM gained 0.40 eV at +2, 0.23 eV at +1, 0.12 eV at 0, 0.20 eV at −1 and 0.09 eV at −2.", "At a charge of −1 the defect can capture a hole from the valence-band top, which frees 4.54 eV. The atoms then rearrange, by 17.4 amu^½ Å in mass-weighted distance, and give 4.56 eV to phonons, which is more than that, so it gives off no light. Of that relaxation, 0.46 eV is the correction for the cell's size, mostly for the ions' polarisation beyond it. The motion and its forces are only those within the cell. An atom moves by 1.5 Å or more, so that distance is too long if a like site lies nearer. By the forces that set off that motion, the phonons' mean energy is 31 meV, and so the Huang–Rhys factor is 149. The two states' parabolas cross 0.00 eV up, which is the classical barrier to capture without light. Any error in DD-RSH-CAM's gap passes into these energies. One pair of parabolas doesn't describe so long a move, so the phonons' energy, the Huang–Rhys factor and the barrier can't be trusted. This hybrid's light wasn't checked against measurement.", "In the study in r²SCAN, the last hole at a charge of +2 and +1 is bound hardly more deeply, if at all, than one that traps itself in the perfect crystal, which gains 0.97 eV with its self-interaction avoided. So it may belong or pass to the host, and those charges may not be stable. In our tests on nine oxides of Zn, Cd or main-group metals, DD-RSH-CAM's gap was always wider than the measured one, by 0.7 eV on average. So this gap may be too wide, and levels may lie nearer one edge or both than is given.", "The remaining notes are on the crystal's structure and ground state.", "The crystal lies 14 meV per atom above another structure of this formula, a measured one (COD 9005777) in space group P-1 too but with its atoms arranged differently."]}, "run_times": {"this_property": ["Our DFT code, r²SCAN DFPT permittivity and Born charges with their ground state (30 atoms, 32 k-points, further k-points of its own for the field's response): 17 s on 16 vCPUs (AMD EPYC).", "Our DFT code, RPA@r²SCAN dielectric matrix at one q-point with its ground state (30 atoms, 2 k-points, 1,568 empty bands, 150 eV screening cutoff): 45 s on 16 vCPUs (AMD EPYC).", "Our DFT code, DD-RSH-CAM single point (30 atoms, 18 k-points): 2.1 min on 16 vCPUs (AMD EPYC).", "Our DFT code, DD-RSH-CAM's screened stand-in single point with band energies (30 atoms, 18 k-points, bands at 6 k-points): 3.5 min on 16 vCPUs (AMD EPYC).", "Our DFT code, r²SCAN single point (30 atoms, 32 k-points): 10 s on 16 vCPUs (AMD EPYC).", "Our DFT code, HSE06 single point with band energies (30 atoms, 18 k-points, bands at 6 k-points): 2.8 min on 16 vCPUs (AMD EPYC).", "Our DFT code, r²SCAN single point with band energies (30 atoms, 60 k-points, bands at 4 k-points): 13 s on 16 vCPUs (AMD EPYC).", "Our DFT code, r²SCAN DFPT Γ-point phonons, permittivity and Born charges with their ground state (30 atoms, 32 k-points, further k-points of its own for the field's response): 1.9 min on 16 vCPUs (AMD EPYC).", "pydefect, finite-size charge corrections, 84 runs: 1 to 4 s each on 4 vCPUs, summing to 3.4 min.", "Its runs, timed or not, include those on the perfect crystal, and the semilocal search for the defect's structures."]}}